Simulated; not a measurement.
{"formula": "DyCuGe", "space_group": "P6_3mc", "property": "relaxed structure and ground state", "method": {"name": "PBE", "program": "our DFT code", "in_general": "The crystal is relaxed with density functional theory in our DFT code, a plane-wave PAW code, using PBE, a GGA functional, with spin. DFT starts from a learned potential's guess (PET-MAD or PET-OMat) where that lies near the starting structure, and from the starting structure too where the guess goes far. A few collinear magnetic orders are tried wherever a moment survives, and the relaxation keeps the starting symmetry unless such an order lowers it. All this is at 0 K, for perfectly ordered crystals, without zero-point energy, spin–orbit coupling, a Hubbard U or long-range dispersion forces.", "caveats": ["Holding 4f in the core can leave false steps in formation energy against La and Lu, which keep it in the valence. We haven't measured them in PBE. A frozen 4f shell overstates the lanthanides' contraction. In our r²SCAN tests against measured cells, insulators' volumes were typically 2% too large with Pr or Nd and 1 to 2% too small with Dy to Tm, against 0.5% too large with Y, La or Lu.", "Our PAW files hold the 4f electrons of Dy in the core, as those of a trivalent ion, so its 4f moments and levels are left out unless a method treats that shell by name."]}, "notes": ["Dy is calculated as trivalent, with its 4f electrons held in the core, so their moment and levels are left out. Its PAW file is pslibrary's, regenerated by Quantum ESPRESSO 7.5's atomic code with an added f projector that was set by agreement with VASP.", "Holding 4f in the core can leave false steps in formation energy against La and Lu, which keep it in the valence. We haven't measured them in PBE. A frozen 4f shell overstates the lanthanides' contraction. In our r²SCAN tests against measured cells, insulators' volumes were typically 2% too large with Pr or Nd and 1 to 2% too small with Dy to Tm, against 0.5% too large with Y, La or Lu."], "structure": {"cell": {"a": 4.259, "c": 7.279}, "sites": [["Dy", "2a", 0, 0, 0], ["Cu", "2b", "1/3", "2/3", 0.2209], ["Ge", "2b", "1/3", "2/3", 0.7725]], "relaxed_in": "PBE", "starting_structure": "a calculated one from the Materials Project", "before_relaxation": {"space_group": "P6_3mc", "cell": {"a": 4.232, "c": 7.203}, "sites": [["Dy", "2a", 0, 0, 0], ["Cu", "2b", "1/3", "2/3", 0.2139], ["Ge", "2b", "1/3", "2/3", 0.7758]]}}, "values": {"volume_Å3_per_atom": 19.05, "density_g_per_cm3": 8.68, "formation_energy_eV_per_atom": -0.691, "band_gap_eV": 0.0, "magnetic_order_without_4f_moments": "none"}, "notes_on_the_results": {"notes": ["Relaxed DyCuGe: space group P6_3mc, 6 atoms in the primitive cell, 19.05 Å³ per atom, 8.68 g/cm³", "Neighbours: Dy has 6 Cu (3 at 2.94 and 3 at 3.19 Å), 6 Ge (3 at 2.96 and 3 at 3.16 Å) and 2 Dy at 3.64 Å. Cu has 3 Ge at 2.49 Å and 6 Dy (3 at 2.94 and 3 at 3.19 Å). Ge has 3 Cu at 2.49 Å and 6 Dy (3 at 2.96 and 3 at 3.16 Å).", "Formation energy: −0.691 eV per atom, from hcp Dy (space group P6_3/mmc), fcc Cu (space group Fm-3m) and Ge (space group Fd-3m).", "Magnetism: no moments. No lower state came from starting with parallel spins. Dy's 4f moment is left out, since its 4f electrons are held in the core.", "Band gap (PBE): none, so it is a metal. Its electrons could fill whole bands, but these overlap the next by at least 1.10 eV. The density of states at the Fermi level, averaged over about 0.1 eV, is 0.17 per eV per atom."]}, "run_times": {"this_calculation": ["The learned potential PET-OMat, first guess at the structure, which DFT may not use (6 atoms): 9 s on 4 vCPUs (Intel Xeon).", "Our DFT code, PBE single point, 5 runs (6 atoms): from 7 s (320 k-points, light settings) to 23 s (320 k-points, spin-polarised, light settings) on 4 vCPUs (Intel Xeon), summing to 85 s.", "Our DFT code, PBE relaxation (6 atoms, 405 k-points, 5 steps): 53 s on 4 vCPUs (Intel Xeon).", "Our DFT code, PBE single point with band energies (6 atoms, 486 k-points, bands at 168 k-points): 38 s on 4 vCPUs (Intel Xeon).", "Together these used 12 vCPU-minutes."]}}